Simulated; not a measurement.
{"formula": "TaC10N2H10Cl4", "space_group": "C2/m", "property": "refractive index and optical absorption", "method": {"name": "r²SCAN+rVV10 by independent particles, moved to HSE06's gap, without excitons, local fields, phonons or spin–orbit coupling", "program": "dft", "known_error": "We have no test on magnets, and in our tests on 54 other crystals with direct gaps over 1.2 eV, it missed the refractive index measured below the gap by 3% on average."}, "notes": ["Spin–orbit coupling, which is left out, may change the gap and this spectrum.", "The onsets share the error of HSE06's gap. In our one test on a magnet of a 4d or 5d metal HSE06's gap was about 2 eV wider than the measured one, and in 44 magnetic insulators of 3d metals it missed by 0.7 eV on average.", "The remaining notes are on the crystal's structure and ground state.", "Without a U, the gap in r²SCAN+rVV10 of a compound with moments on an open d shell can be several times too narrow.", "The magnetic orders were compared without spin–orbit coupling, which is strong on Ta, and can change which is lowest.", "r²SCAN+rVV10 can choose the wrong magnetic order, or give one to a crystal that really has none."], "caution": "Some of these results are doubtful; see the notes after them.", "values": {"refractive_index_at_long_wavelengths": 1.94, "electronic_permittivity": 3.77, "refractive_index_at_589_nm": 2.11, "refractive_index_at_589_nm_by_polarisation": {"along b": 1.77, "at 30° from c": 1.92, "at 56° from a": 2.56}, "birefringence_at_long_wavelengths": 0.367, "birefringence_at_589_nm": 0.793, "abbe_number": null, "onset_of_direct_absorption_at_1_per_μm_eV": 1.87, "onset_above_band_gap_eV": 0.45, "onset_of_direct_absorption_at_10_per_μm_eV": 2.43, "direct_absorption_at_589_nm_per_μm": 0.43, "efficiency_of_an_ideal_solar_cell_0.5_μm_thick_by_direct_absorption_percent": 13.3}, "structure": {"cell": {"a": 14.244, "b": 7.068, "c": 7.182, "beta": 116.14}, "sites": [["N", "4i", 0.1471, 0, 0.2876], ["H", "4i", 0.0705, 0, 0.4749], ["H", "4i", 0.2308, 0, 0.8036], ["H", "4i", 0.2399, 0, 0.1318], ["H", "4i", 0.405, 0, 0.7954], ["H", "4i", 0.4071, 0, 0.4477], ["Ta", "2a", 0, 0, 0], ["C", "4i", 0.1464, 0, 0.4752], ["C", "4i", 0.2368, 0, 0.6587], ["C", "4i", 0.2412, 0, 0.2833], ["C", "4i", 0.333, 0, 0.6535], ["C", "4i", 0.3344, 0, 0.4614], ["Cl", "8j", 0.0702, 0.2336, 0.8596]], "relaxed_in": "r²SCAN+rVV10", "starting_structure": "a measured one from the Crystallography Open Database"}, "ground_state": {"method": "r²SCAN+rVV10", "program": "dft", "energy_above_hull_meV_per_atom": 176, "magnetic_order": "antiferromagnetic"}, "notes_on_the_results": {"notes": ["Every transition is moved up by 0.82 eV, which makes the least direct gap 1.50 eV, as in HSE06. The band gap in HSE06 is 1.41 eV, and without phonons nothing is absorbed between the two.", "The transition across r²SCAN+rVV10's least direct gap is forbidden or nearly so: its Kane energy 2|p|²/m is under 0.01 eV. No transition at that point up to 3.0 eV higher has a mean Kane energy of 1 eV.", "Direct absorption that is under 1 per μm, but can still matter in a thick piece, begins at the least direct gap of 1.50 eV.", "Some polarisation reaches 1 per μm at 1.84 eV, and each has done so by 4.26 eV. But they don't all reach it at once until 4.91 eV.", "Up to 9 eV, the mean ε₂, smoothed by 0.1 eV, has peaks of 3.2 at 2.7 eV, 5.2 at 5.5 eV and 4.7 at 6.5 eV.", "Light of 589 nm lies above the direct gap, so the index there is the real part of a complex one, which we haven't tested and which can change fast with the wavelength. The mean index rises by 0.1779 from 656 to 486 nm, for an Abbe number of 6.3, which doesn't count, since the crystal absorbs at or near those wavelengths.", "Sunlight (AM1.5G) offers 32.3 mA/cm² above the band gap of 1.41 eV, of which a film 500 nm thick on a mirror, with no reflection at its front, absorbs 13.3 by direct transitions. With only the radiative loss of a perfect absorber with that gap, a film's efficiency would be 13.3%. That is as uncertain as the absorption near the edge.", "The shift exceeds the gap that it corrects, so the strength of the absorption near the edge is uncertain. Where that absorption is strong, the index is uncertain too, even at long wavelengths. In a magnet one shift for all transitions is crude, and those within an ion's own shell, which colour many such crystals, are missing."]}, "run_times": {"this_property": ["HSE06 single point with band energies (54 atoms, 12 k-points, bands at 4 k-points, spin-polarised): 48 s on 32 vCPUs (AMD EPYC).", "r²SCAN+rVV10 single point with independent-particle optics (54 atoms, 64 k-points, 257 bands, k·p interpolation between the k-points, spin-polarised): 1.9 min on 16 vCPUs (AMD EPYC).", "r²SCAN+rVV10 single point with independent-particle optics (54 atoms, 64 k-points, 1 k-point for the optics, 77 empty bands, spin-polarised): 73 s on 16 vCPUs (AMD EPYC).", "Together these used 75 vCPU-minutes."]}}